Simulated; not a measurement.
{"formula": "La2ZnPdO6", "space_group": "P2_1/c", "property": "point defect", "of": {"defect": "Li on Zn's site"}, "method": {"name": "r²SCAN supercell at one k-point, searched from several starting structures in PBEsol, corrected for its size, and set against HSE06's band edges", "program": "VASP 6.6.1, with our DFT code for the band edges and the permittivity, and pydefect 0.10.1 for the correction", "known_error": "Twenty-four acceptors' levels were 0.26 eV from measured ones on average, and mostly too deep, and localised holes were up to 0.8 eV too deep; formation energies were 0.5 eV off for Schottky and Frenkel pairs, nearly all in halides, and a like calculation of neutral oxygen vacancies was 0.8 eV off."}, "notes": ["Charges from +1 to −1 were calculated, in a supercell of 80 atoms whose images lie 11.2 Å apart. There, at one mean-value k-point, away from Γ, VASP relaxed nine defect structures with PBEsol, and then, with r²SCAN, the best at each charge that the defect held. A relaxation stops, often at its first step in the second functional, once it is predicted to gain under 4 meV more in the first or 8 meV in the second, and that gain is counted. One that runs out of steps may have up to 50 meV left. The size correction (after Kumagai and Oba) uses a static permittivity of 22 to 23 by axis.", "Only the nearest neighbours are listed, so longer bonds may be left out. In such a compound of Pd, HSE06's gap may be too wide as well as too narrow, and the levels' depths err with it. The edges' error also passes into the formation energies of charged states, and of those with a shallow or localised carrier.", "The remaining notes are on the crystal's structure and ground state.", "The gap of an oxide of Zn, Cd, In or tetravalent Sn in r²SCAN is often half the real one."], "caution": "Some of these results are doubtful; see the notes after them.", "values": {"host_band_gap_eV": 2.94, "stable_charges": [0, -1], "further_charges_may_be_stable": true, "transition_levels": [{"charges": "0/-1", "above_valence_band_eV": 0.31, "below_conduction_band_eV": 2.63}], "formation_energy_with_fermi_level_at_valence_band_top_eV": {"0": 1.31, "-1": 1.62}, "formation_energy_with_fermi_level_in_mid_gap_eV": 0.15, "growth_for_these_energies": {"chemical_potentials_from_elements_at_0_K_eV": {"Li": -2.63, "Zn": -2.33}, "in_equilibrium_with": ["solid ZnO from the Materials Project", "solid La₂Pd₂O₅ from the Materials Project", "solid La₂O₃ from the Materials Project", "solid LiLa₃PdO₇ (structure by analogy)"]}, "unpaired_electrons": {"0": 1, "-1": 0}}, "structure": {"cell": {"a": 5.583, "b": 5.652, "c": 9.673, "beta": 125.22}, "sites": [["La", "4e", 0.2594, 0.0451, 0.7496], ["Zn", "2a", 0, 0, 0], ["Pd", "2d", 0.5, 0, 0.5], ["O", "4e", 0.169, 0.0186, 0.253], ["O", "4e", 0.2573, 0.7064, 0.0448], ["O", "4e", 0.3409, 0.213, 0.0456]], "relaxed_in": "r²SCAN", "starting_structure": "a calculated one from the Alexandria database"}, "ground_state": {"method": "r²SCAN", "program": "our DFT code", "energy_above_hull_meV_per_atom": 0, "magnetic_order": "none"}, "notes_on_the_results": {"notes": ["Aligned by the mean electrostatic potential, HSE06's valence-band top lies 0.97 eV below r²SCAN's, and its conduction-band bottom 0.30 eV above r²SCAN's, whose gap is 1.67 eV with the supercell's settings. Unless it is said below, a deep level stays put while those edges move, so its depth changes by that edge's shift.", "At the level (0/−1) the hole is localised on and around one Pd (one with 6 O neighbours). Its energy is taken from the orbital that it empties, in the distorted cell with that orbital filled, since r²SCAN would spread it out, and moves with the valence-band top from r²SCAN to HSE06. In our tests holes that spread this far over their neighbours came out 0.2 to 0.3 eV too deep in a cell of the usual size. So this acceptor may really be shallow. It isn't known whether the defect can turn positive, since no starting structure put a second hole into the first one's distortion.", "At a charge of −1, it has 6 O at 2.06 to 2.11 Å, where Zn had 6 O at 2.07 Å. At a charge of 0 the defect has the localised hole. 36% of its orbital is on one Pd, with 29% in all on two O nearby. The Pd's 6 bonds to O, of 2.00 to 2.02 Å, shorten by between 0.00 and 0.05 Å.", "By these energies the crystal can't form from O₂ at 1000 K and 1 bar (−1.10 eV for O), so the growth that needs the least of that gas is taken, whether or not it is the best.", "The following capture's numbers are only for information, and aren't settled, since the carrier is loosely trapped, and in GaN such a one's emission came out 0.8 eV too low. At a charge of 0 the defect can capture an electron from the conduction-band bottom, which frees 2.63 eV. The atoms then move, by 1.7 amu^½ Å in mass-weighted distance, and give 0.37 eV to phonons, so the emission peaks at 2.26 eV. Of that relaxation, 0.17 eV is the correction for the cell's size, mostly for the ions' polarisation beyond it. The motion and its forces are only those within the cell. By the forces that set off that motion, the phonons' mean energy is 57 meV, and so the Huang–Rhys factor is 6.6. That makes the band 0.34 eV wide at half its height in the cold, and 0.38 eV at 300 K. The two states' parabolas cross 3.4 eV up, which is the classical barrier to capture without light. Any error in HSE06's gap passes into these energies.", "These further numbers aren't settled. A state at a charge of +1 isn't counted, since this method can't put a further, loosely held hole on the same footing as the trapped first one. If it is counted, then by r²SCAN's own states, at +1, 0 and −1, without the trapped one, (+1/−1) lies 0.22 eV above the valence-band top.", "By this method a hole also traps itself in the perfect crystal, by perhaps 0.15 eV, so no more than the rest of its depth binds it to the defect.", "With the Fermi level less than 1.32 eV below the conduction-band bottom its energy is below zero, so it would form until it had pushed the Fermi level back."]}, "run_times": {"this_property": ["Our DFT code, r²SCAN single point (20 atoms, 36 k-points): 16 s on 4 vCPUs (Intel Xeon).", "Our DFT code, HSE06 single point (20 atoms, 32 k-points): 1.9 min on 16 vCPUs (Intel Xeon).", "Our DFT code, r²SCAN single point with band energies (20 atoms, 72 k-points, bands at 4 k-points): 24 s on 4 vCPUs (Intel Xeon).", "Our DFT code, r²SCAN DFPT Γ-point phonons, permittivity and Born charges with their ground state (20 atoms, 75 k-points, further k-points of its own for the field's response): 82 s on 16 vCPUs (Intel Xeon).", "pydefect, finite-size charge corrections, 13 runs: 1 to 3 s each on 4 vCPUs (AMD EPYC), summing to 26 s.", "Its runs, timed or not, include those on the perfect crystal, and any on an element, but not those behind its hull of competing phases."]}}